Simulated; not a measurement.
{"film": "amorphous In–Ga oxide (In:Ga = 2:1)", "defect": "an oxygen vacancy", "series": "Oxygen vacancies in amorphous In–Ga oxide (In:Ga = 2:1), from site to site", "method": "Plane-wave PAW DFT in our DFT code, at the one k-point (¼, ¼, ¼) and at the film's own fixed lattice. r²SCAN found the structures, with the middle of a smooth cutoff at 330 eV in the searches and then at 540 eV. HSE06, DD-PBE0 and HISS are single points at those structures, at 510 eV. DD-PBE0 has 1/ε∞ = 0.259 of exact exchange, by the film's calculated ε∞, and HISS is a double range-separated hybrid. An even number of electrons was relaxed without spin, and then tested for a lower magnetic state in r²SCAN, but in the hybrids only at saddles with a narrow gap. \"HSE06, relaxed\" is no single point, but has each structure converged again in HSE06. At each charge DFT relaxed starting structures about the site, and for a full shell that stayed there a learned potential proposed more. The lowest form at the site was taken, which needn't be the lowest in the cell. Where hops were searched, it then settled, step by step, into any lower minimum that it reaches with its electrons kept, either over less than 0.2 eV or, if that minimum is no hop away, by a way no higher than its lowest hop. Values are for the settled form unless they say otherwise. A vacancy lies at that O site of the perfect film which is left over when all O are matched to those by the least movement, so it can move while trapped electrons stay on some of the same metals. An ionised one often settles at another site, and its main level then includes that move. Annealing, which wasn't done, would let an ionised one find lower sites and the glass close up further about it, and so raise its levels. A formation energy has the Fermi level at the conduction edge, counts O from ½O₂ and H from ½H₂ at rest, and has Kumagai and Oba's correction for a charge's images. A level (q/q′) is the Fermi level at which those charges tie. Levels are counted from the same method's conduction edge in the perfect cell, with its atoms at rest, so a negative one is in the gap and a positive one in the band. That edge is at Γ, from a 2×2×2 mesh. Electrons that spread over more than a quarter of the atoms are the band's, and give no value. Atoms' shares and charges, lengths and harmonic wavenumbers are r²SCAN's. A free energy adds the ideal gas and three modes for each atom that comes or goes, and no other change in the film's vibrations or edges. To see whether the glass itself had relaxed, each full shell's form was undone, with any missing O put back in the best of up to 25 holes. A form one hop away wasn't, and may include such a gain. It's the end of one of the lowest few hops, and others may end lower. In, Ga and Zn count as bonded to O within 2.65, 2.35 and 2.5 Å, and to H within 2.45, 2.2 and 2.25. A bond to O is broken or made if it passes that by 0.15 Å on both sides. Coordinates are in Å from the O, the vacant site, the H or the middle of two H.", "film's_making": "The film is modelled by 8 cubic, periodic and stoichiometric cells of 180 atoms, with no surface and no hydrogen of their own. A learned potential cooled each from a melt, at 10 K/ps from 1,900 to 700 K, at no pressure. r²SCAN relaxed the cells to zero pressure, though a cube keeps a shear stress of about 1 GPa, and aged them: it put a vacancy (neutral, and +2) or a proton at each O, or a hydride beside each metal atom, relaxed, undid that and relaxed again, and kept any form that was over 0.04 eV lower with no O–O or metal–metal bond. A wider search can still find lower ones. A sputtered or ALD film isn't made so, and its structure may differ.", "known_errors": "At 34 sites r²SCAN's search was repeated with twice the effort and another seed. Of their 60 forms, 49 kept their energy within 0.05 eV. Seven came out lower, by up to 0.4 eV (about 30% of r²SCAN's gap), and four higher, by up to 0.75. Forms in five compositions were relaxed again in cells eight times as large, in r²SCAN at the lower cutoff and with no new search. Some bare vacancies then gave their electrons to the band, and fell by 0.4 to 1.5 eV (30% of r²SCAN's gap or more), so the small cell can hold forms that a film wouldn't. They were all three neutral ones whose filled level lay within 0.3 eV of the conduction edge, three of 13 from there to 0.7, and seven of nine at +1 within 0.6, but none of 13 deeper forms. With electrons kept at the defect, 39 levels moved by 0.05 eV (root mean square; 4% of that gap), and 81 formation energies by 0.06, but 20 others, in which more than five atoms move over 0.5 Å, by 0.18 (15%). At the same structures, 16 r²SCAN levels differed in VASP by 0.04 eV, and 40 formation energies by 0.07 (root mean squares; 3 and 5% of the gap). From each method's conduction edge, 29 levels lay on average 0.57 eV higher in r²SCAN than in the RPA with G₀W₀'s edge, and 0.40 higher in HSE06 (19 and 14% of G₀W₀'s gap). DD-PBE0's and HISS's differed from the RPA's by 2 and 5% of it (root mean squares), though their gaps are 17% wider. Where the ionised vacancy barely stays at its site, how far it settles depends on the search. ", "lab_check": "We found no measured thermodynamic level or formation energy of this defect in an amorphous film, so those and their trends with composition are unchecked. In crystalline ZnO, each method makes the vacancy deep, with no stable +1 charge, as is observed. Its filled level's depth there was 32% (1.0 eV) less than its absorption peak's energy in HSE06, which misses our bar of 0.8 eV, and 9 to 11% less in DD-PBE0 and HISS. With no bar set, 53 neutral vacancies' filled levels in amorphous InGaZnO₄ were compared with the mean optical depths of states in two sorts of transistor, which were put down to vacancies only by comparison with DFT. On average HSE06's were 17 and 31% too shallow, DD-PBE0's 36 and 13% too deep, and HISS's within 15%. HSE06's gap of amorphous InGaZnO₄ is 21% under measured ones, and DD-PBE0's and HISS's are 8 to 9% over.", "cell": {"atoms": "In48 Ga24 O108", "side_Å": 13.28, "film's_density_g/cm³": 6.44}, "site": "cell 6, site 120 (In2Ga), an O that was chosen at random, apart from its cell's others", "that_O_in_the_perfect_film": {"its_metals_(and_how_many_O_each_has)": "Ga at 1.88 Å (5 O), In at 2.11 Å (5 O), In at 2.15 Å (6 O)", "Bader_charge_e": -1.28, "electron's_potential_energy_over_the_mean_at_O_eV": 0.12, "atoms_within_3.5_Å_xyz": "O 0.00 0.00 0.00; Ga -1.75 -0.67 -0.17; In -0.23 2.10 -0.05; In 0.73 -0.86 1.83; O -1.15 -1.96 1.35; O -2.27 1.33 -0.71; O -0.04 0.76 2.91; O 1.59 2.41 1.02; O -1.83 -1.80 -1.69; O 2.88 -0.38 1.24; In 3.17 1.42 0.19; O -3.32 -0.59 0.86; O -0.96 0.65 -3.29"}, "cell's_gap_eV": {"r²SCAN": 1.55, "HSE06": 2.56, "DD-PBE0": 3.34, "HISS": 3.52, "HSE06, relaxed": 2.62}, "calculated_static_permittivity_in_the_correction": 14.8, "charges": [{"charge": "+2", "starting_structures": "27, of which 3 went to another place or bonding", "film's_change": {"furthest_move": "O by 0.85 Å", "move_over_0.5_Å": "3 O and 1 Ga", "bonds_broken": "4 In–O and 1 Ga–O", "bonds_made": "2 Ga–O"}, "atoms_within_3.5_Å_xyz": "Ga -1.91 -0.78 -0.24; O -0.84 -1.70 0.99; O -1.76 1.06 -0.62; In 0.94 -0.90 1.87; In -0.20 2.39 0.00; O 2.50 -0.62 0.52; O -0.08 0.71 2.80; O 1.57 2.25 1.07; O -1.86 -1.81 -1.79; In 3.10 1.32 0.05", "formation_energy_eV": {"r²SCAN": 3.04, "HSE06": 3.13, "DD-PBE0": 3.83, "HISS": 4.09, "HSE06, relaxed": 3.16}, "of_which_the_images'_correction_in_r²SCAN_eV": 0.33, "a_lower_form_one_hop_away": {"hop": "the vacancy moves", "barrier_in_r²SCAN_eV": 0.38, "formation_energy_eV": {"r²SCAN": 2.34, "HSE06": 2.41, "DD-PBE0": 3.11, "HISS": 3.4, "HSE06, relaxed": 2.47}}}, {"charge": "+1", "starting_structures": "3, of which 3 gave electrons to the conduction band", "no_form": "r²SCAN found none here, and the hybrids weren't tried."}, {"charge": "0", "starting_structures": "28, of which 6 gave electrons to the conduction band", "trapped_electrons": {"of_the_highest_filled_level": "In with 4 O has 18% (and gains 0.53 e), In with 5 O has 13% (and gains 0.38 e)", "closest_of_those_metals": "In–In at 3.31 Å, against 3.64 in the perfect film"}, "film's_change": {"furthest_move": "Ga by 0.29 Å"}, "atoms_within_3.5_Å_xyz": "In -0.12 1.91 0.02; In 0.75 -0.77 1.75; Ga -2.04 -0.72 -0.21; O -1.16 -1.77 1.17; O -2.23 1.15 -0.69; O -0.03 0.79 2.92; O -1.88 -1.81 -1.72; O 1.67 2.43 1.08; O 2.94 -0.36 1.22; O -0.93 0.63 -3.28; O 0.38 3.10 -1.57", "trapped_electrons'_Kohn–Sham_level_eV": {"r²SCAN": -0.18, "HSE06": -0.52, "DD-PBE0": -1.19, "HISS": -0.83, "HSE06, relaxed": -0.81}, "formation_energy_eV": {"r²SCAN": 4.0, "HSE06": 3.85, "DD-PBE0": 3.9, "HISS": 4.37, "HSE06, relaxed": 3.83}}], "level_(+2/0)_from_the_conduction_edge_eV": {"r²SCAN": 0.48, "HSE06": 0.36, "DD-PBE0": 0.04, "HISS": 0.14, "HSE06, relaxed": 0.33}, "that_level_with_the_lower_forms_one_hop_away_eV": {"r²SCAN": 0.83, "HSE06": 0.72, "DD-PBE0": 0.4, "HISS": 0.49, "HSE06, relaxed": 0.68}, "stable_charge_at_the_conduction_edge,_before_any_hop": {"r²SCAN": "+2", "HSE06": "+2", "DD-PBE0": "+2", "HISS": "+2", "HSE06, relaxed": "+2"}, "those_methods_agree_on_it": true, "notes": ["At charge 0, in r²SCAN, the highest filled level lies over the conduction edge or within 0.3 eV of it, so in a larger cell the band may take its electrons.", "At charge 0, r²SCAN's search found a way under 0.2 eV high on which it gives electrons to the conduction band."], "note_on_the_runs": "A run of rough relaxations has up to four, with the time of all and the steps of the longest.", "run_times": ["rough r²SCAN relaxations of a search, in our DFT code, 27 runs (179 to 180 atoms): 60 to 710 s each on 8 vCPUs (AMD EPYC, Intel Xeon).", "relaxations with a learned potential, and not DFT, 2 runs (179 atoms): 6 to 7 s each on one shared H100.", "r²SCAN relaxation and single point, in our DFT code, 3 runs (179 to 180 atoms): 166 to 239 s each on 8 vCPUs (AMD EPYC).", "single points in HSE06, DD-PBE0, HISS, with the search for lower states, in our DFT code, 3 runs (179 to 180 atoms): 38 s each on one H200.", "HSE06 relaxation and single point, in our DFT code, 3 runs (179 to 180 atoms): 20 to 23 s each on one H200.", "the molecule O₂ in each method, in our DFT code (2 atoms): 82 s on one H200.", "r²SCAN force constants by finite differences, in our DFT code (180 atoms): 250 s on 8 vCPUs (AMD EPYC).", "single points in r²SCAN, HSE06, DD-PBE0, HISS, with the search for lower states, in our DFT code (180 atoms): 132 s on one H200.", "single points in HSE06, with the search for lower states, in our DFT code (180 atoms): 38 s on one H200."]}